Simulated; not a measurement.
{"formula": "Sr2AgSb2", "space_group": "C2/m", "property": "orbital make-up of the electronic states", "method": {"name": "r²SCAN+rVV10, with Löwdin's projections of the states", "program": "our DFT code", "known_error": "In our tests on 61 crystals, our DFT code and VASP agreed within 0.05 eV on a centre and 1 point on a share nine times in ten, but another choice of orbitals often changes a share by 10 to 60% of itself, and typically moves a centre by 0.1 eV, or by 0.3 for an early metal's d and 0.7 for a metal's p."}, "notes": ["Our DFT code projects the states on free atoms' orbitals, made orthogonal by Löwdin's method, and our own script averages over energy, so counts and shares are approximate.", "A shell's centre is the mean energy of the middle 80% of its filled states, over all its element's atoms, and its marks are the means around their 10% and 90% points. Its count includes its share of the bonds, so a formally empty shell has one too.", "Energies are from the Fermi level, and states are counted down to −12 eV, or −17 for Sb 5s and Sb 5p. A shell may have gaps between its marks, so its centre is a mean and needn't be a level. Weight in a distant band can pull a mark far out, and the centre too.", "Densities of states are of both spins, and are converged to about 5%, except beside narrow peaks and in dips. Those at the Fermi level are averaged over about 0.1 eV, so beside a steep edge they take in its tail.", "The rest of the states lies in shells that aren't named, such as most elements' outer s, or in no orbital, as between the atoms. Most metals' empty p shells aren't projected on, so their neighbours' counts and shares take in part of that weight.", "The empty d shell of Sr is projected on for the shares, and not for the counts.", "The d shell of Sr is wide enough to take in part of the neighbours' states, so its weight at the Fermi level can be too high.", "These states are calculated without spin–orbit coupling, which would split Sb 5p."], "caution": "The crystal's structure or ground state is in some doubt; see the notes after the results.", "structure": {"cell": {"a": 12.184, "b": 4.68, "c": 11.872, "beta": 113.36}, "sites": [["Sr", "4i", 0.0787, 0, 0.4024], ["Sr", "4i", 0.3112, 0, 0.8486], ["Ag", "4i", 0.414, 0, 0.182], ["Sb", "4i", 0.0604, 0, 0.9193], ["Sb", "4i", 0.3339, 0, 0.3655]], "relaxed_in": "r²SCAN+rVV10", "starting_structure": "a calculated one from the Alexandria database"}, "values": {"filled_shells": {"Ag 4d": {"electrons_per_atom": 9.9, "centre_eV": -5.71, "lower_mark_eV": -6.2, "upper_mark_eV": -4.9}, "Sb 5s": {"electrons_per_atom": 1.7, "centre_eV": -9.61, "lower_mark_eV": -11.3, "upper_mark_eV": -6.5}, "Sb 5p": {"electrons_per_atom": 4.5, "centre_eV": -2.56, "lower_mark_eV": -5.2, "upper_mark_eV": -1.1}}, "states_at_the_fermi_level_per_eV_per_atom": 0.042, "mean_states_per_eV_per_atom_in_ranges_from_the_fermi_level": {"−1.5 to 0 eV": 0.29, "−0.3 to 0 eV": 0.021, "0 to 0.3 eV": 0.29, "0 to 1.5 eV": 0.46}, "shares_at_the_fermi_level_percent": {"Sr 4d": 40, "Sb 5p": 39, "Sb 5s": 5, "Ag 4d": 2, "the rest": 14}, "states_at_the_fermi_level_per_eV_per_atom_of_its_element": {"Sr 4d": 0.042, "Ag 4d": 0.005, "Sb 5s": 0.005, "Sb 5p": 0.041}}, "ground_state": {"method": "r²SCAN+rVV10", "program": "our DFT code", "energy_above_hull_meV_per_atom": 87, "magnetic_order": "none"}, "notes_on_the_results": {"notes": ["Within 1.5 eV of the Fermi level the density of states, per eV and atom and averaged over about 0.1 eV, is highest (0.79) at +0.50 eV. It stays above half of that from +0.23 to +0.93 eV. Within 1.5 eV of the Fermi level it is lowest (0.020) at −0.15 eV.", "The remaining notes are on the crystal's structure and ground state.", "The ground state's bands, in r²SCAN+rVV10, touch or overlap only slightly, and that functional can close a real gap."]}, "run_times": {"this_property": ["Our DFT code, r²SCAN+rVV10 single point with density of states, 2 runs (10 atoms, 9×9×9 k-mesh, 16×16×16 k-mesh for the density of states): 1.8 to 1.9 min each on 16 vCPUs (AMD EPYC).", "Of these, the runs added for the analysis of the shells (methods run: r²SCAN+rVV10) used 31 vCPU-minutes.", "Of these, the runs added for the analysis of the Fermi level (methods run: r²SCAN+rVV10) used 29 vCPU-minutes.", "A calculation may also rest on runs that weren't added for it."]}}